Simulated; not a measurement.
{"formula": "In2TaF8", "space_group": "P-1", "property": "magnetic ground state among collinear orders", "method": {"name": "r²SCAN+rVV10", "program": "dft", "known_error": "On oxides and halides that come out as metals without a U in our tests, it told rightly whether a magnet has a net moment or is an antiferromagnet in 25 of 44, and gave moments to 32 of 38 that have no magnetic order. Its competing phases and elements may have used any of our builds. Put on one zero, their energies agreed within 0.13 meV per atom in nine of ten, but about one magnetic run in fifty ended in another state."}, "notes": ["The values leave out spin–orbit coupling."], "caution": "Some of these results are doubtful; see the notes after them.", "structure": {"cell": {"a": 4.535, "b": 5.954, "c": 7.485, "alpha": 65.83, "beta": 82.91, "gamma": 69.51}, "sites": [["In", "2i", 0.3647, 0.2819, 0.4464], ["Ta", "1a", 0, 0, 0], ["F", "2i", 0.0831, 0.1338, 0.1715], ["F", "2i", 0.1835, 0.6225, 0.527], ["F", "2i", 0.302, 0.117, 0.8186], ["F", "2i", 0.3064, 0.6629, 0.1322]], "relaxed_in": "r²SCAN+rVV10", "starting_structure": "a calculated one from the Alexandria database"}, "values": {"magnetic_order": "none", "kind_of_order_is_decided_in_this_method": true, "net_moment_μB_per_formula_unit": 0.0}, "ground_state": {"method": "r²SCAN+rVV10", "program": "dft", "energy_above_hull_meV_per_atom": 72}, "notes_on_the_results": {"notes": ["The crystal's relaxation moved far from the starting structure.", "No lower state came from starting with parallel or opposed spins.", "The ground state's Fermi level lies about 1.4 eV above a gap of about 1.6 eV, with 1 electron between them for every 11 atoms, and about 0.5 eV below a gap of about 0.5 eV, with 1 hole between them for every 11 atoms.", "In our runs, under 1% of the halogen-rich crystals that began from a measured structure were metals without moments. So the real crystal may distort, split its valences or take moments, and have a gap, though HSE06 seldom opened one in such a metal's own structure."]}}